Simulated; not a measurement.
{"series": "CH2C(C)O*, on the clean faces of conductors", "what_changes": "the face", "about": "These values are gathered from the members' own records, and the series may have further members that aren't given here. A pair of members is compared in the methods that have both. The methods disagree on it if two put it in opposite orders, each by more than any stated margin, and it's otherwise too close to tell if one is within that margin. Signs are counted likewise. A percentage is null where the mean size is within the margin. Agreement between methods doesn't show that they're right.", "quantities": [{"quantity": "the energy of 3 CH4(g) + H2O(g) → CH2C(C)O* + 6 H2(g), in eV", "methods_and_checks": ["Plane-wave PAW DFT. rev-vdW-DF2 made the structures and vibrations, from starts that learned potentials proposed, and r²SCAN+rVV10, optB88-vdW and RPBE are single points on those structures. optB88-vdW is close kin to rev-vdW-DF2, so their agreement shows little, and RPBE has no dispersion, so it binds large fragments too weakly. A star marks what is adsorbed. Each fragment is alone in its cell on a clean face, where a film that grows is crowded and rough. Energies are electronic, with no zero-point energy unless they say so. Against 9 binding energies of H, O and small molecules on Ru, Rh and Ir, derived from measurements, the mean absolute error was 0.33 eV (29% of the mean size) in rev-vdW-DF2, 0.49 (43%) in r²SCAN+rVV10, 0.33 (29%) in optB88-vdW and 0.29 (25%) in RPBE. In rev-vdW-DF2, all of them were too strong. RPBE's error is mostly that of NH₃ and two alkanes, which it binds too weakly or not at all. In rev-vdW-DF2, 7 differences between them of over 0.2 eV (0.61 on average) were 25% off, and 100% had the right sign. So rev-vdW-DF2 missed our pass mark (0.2 eV and 25%, with differences under 50% off and 85% right in sign). Trends between faces are barely tested. No measured case had a halogen, a precursor or a large ligand, or was on Mo or a compound."], "members": [{"member": "Mo(110)", "rev-vdW-DF2": 2.11, "r²SCAN+rVV10": 2.4, "optB88-vdW": 2.08, "RPBE": 3.5}, {"member": "Mo(111)", "rev-vdW-DF2": 1.77, "r²SCAN+rVV10": 2.05, "optB88-vdW": 1.78, "RPBE": 3.16}, {"member": "Mo(321)", "rev-vdW-DF2": 1.68, "r²SCAN+rVV10": 1.95, "optB88-vdW": 1.69, "RPBE": 3.12}, {"member": "Pt(111)", "rev-vdW-DF2": 3.84, "r²SCAN+rVV10": 4.12, "optB88-vdW": 3.84, "RPBE": 4.98}, {"member": "Rh(111)", "rev-vdW-DF2": 3.77, "r²SCAN+rVV10": 3.99, "optB88-vdW": 3.81, "RPBE": 5.17}, {"member": "Rh(211)", "rev-vdW-DF2": 2.79, "r²SCAN+rVV10": 3.0, "optB88-vdW": 2.83, "RPBE": 4.2}, {"member": "Ru(0001)", "rev-vdW-DF2": 3.13, "r²SCAN+rVV10": 3.4, "optB88-vdW": 3.17, "RPBE": 4.55}, {"member": "Ru(10-11)", "rev-vdW-DF2": 2.5, "r²SCAN+rVV10": 2.72, "optB88-vdW": 2.61, "RPBE": 4.03}, {"member": "Ru(10-15)", "rev-vdW-DF2": 1.95, "r²SCAN+rVV10": 2.19, "optB88-vdW": 2.0, "RPBE": 3.37}, {"member": "RuAl(110)", "rev-vdW-DF2": 3.22, "r²SCAN+rVV10": 3.56, "optB88-vdW": 3.22, "RPBE": 4.54}, {"member": "η₂-CuAl(001)", "rev-vdW-DF2": 2.91, "r²SCAN+rVV10": 3.36, "optB88-vdW": 2.71, "RPBE": 4.12}], "agreement": {"margin": 0.05, "all methods but RPBE": {"on_each_member's_sign": {"agree": 11, "disagree": 0}, "on_each_pair's_order": {"agree": 51, "disagree": 1, "too_close_to_tell": 3}}, "all methods": {"on_each_member's_sign": {"agree": 11, "disagree": 0}, "on_each_pair's_order": {"agree": 50, "disagree": 2, "too_close_to_tell": 3}}, "r²SCAN+rVV10 against rev-vdW-DF2": {"on_each_member's_sign": {"agree": 11, "disagree": 0}, "on_each_pair's_order": {"agree": 54, "disagree": 0, "too_close_to_tell": 1}, "mean_difference": 0.279, "mean_absolute_difference_as_percent_of_the_mean_size": 10.3, "mean_absolute_difference_in_changes_between_members_as_percent_of_their_mean_size": 7.9}, "optB88-vdW against rev-vdW-DF2": {"on_each_member's_sign": {"agree": 11, "disagree": 0}, "on_each_pair's_order": {"agree": 52, "disagree": 1, "too_close_to_tell": 2}, "mean_difference": 0.00636, "mean_absolute_difference_as_percent_of_the_mean_size": 1.8, "mean_absolute_difference_in_changes_between_members_as_percent_of_their_mean_size": 8.4}, "RPBE against rev-vdW-DF2": {"on_each_member's_sign": {"agree": 11, "disagree": 0}, "on_each_pair's_order": {"agree": 51, "disagree": 2, "too_close_to_tell": 2}, "mean_difference": 1.37, "mean_absolute_difference_as_percent_of_the_mean_size": 50.8, "mean_absolute_difference_in_changes_between_members_as_percent_of_their_mean_size": 13.0}}}]}